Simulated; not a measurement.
{"formula": "La2Mg3Zn", "space_group": "R-3m", "property": "optical response and colour of a metal", "method": {"name": "r²SCAN", "program": "dft", "known_error": "In our tests on 21 metals, its reflectance near 633 nm missed the measured one by 4 percentage points in the median, but by 19 to 28 in copper, TiN and AuAl₂, and in an earlier test by 38 in VN."}, "notes": ["The spectrum is that of independent particles, without local fields or spin–orbit coupling. The free electrons' damping isn't calculated, but taken as 0.1 eV. The transitions between bands are smeared by 0.1 eV, and their lifetimes, which would smooth peaks and dips, are left out.", "A reflectance is a flat surface's at normal incidence, and the colour is that of its mirror reflection in daylight. They and ε are means over polarisations. The film is free-standing and has that mean ε, and the sunlight is AM1.5G. The sphere is far smaller than the wavelength, and a value for a range is a mean over photon energy.", "r²SCAN misplaces the f levels of La, so the transitions from or to them are unreliable.", "The lowest plasmon is taken as the first energy at which ε₁ rises through zero with an ε₂ under 2, or under 5 if that zero is sharp. The strongest peak of energy loss can lie far higher. Over 8 eV ε₁ often grazes zero, so the plasmon can be many eV wide, and another zero could have counted. Its energy hasn't been tested against measurement."], "structure": {"cell": {"a": 6.027, "c": 14.918}, "sites": [["La", "6c", 0, 0, 0.371], ["Mg", "9d", 0.5, 0, 0.5], ["Zn", "3a", 0, 0, 0]], "relaxed_in": "r²SCAN", "starting_structure": "a calculated one from the Alexandria database"}, "values": {"unscreened_plasma_energy_of_free_electrons_eV": 3.56, "polarisation_of_plasmon_and_onset": "none, as they are those of the mean ε", "lowest_plasmon_eV": 10.9, "interband_onset_eV": null, "reflectance_percent": {"450 nm": 60, "550 nm": 70, "633 nm": 67, "650 nm": 67}, "permittivity_at_633_nm": {"ε1": -11, "ε2": 19}, "interband_ε2": {"0.5 eV": 76, "0.75 eV": 70, "1 eV": 54, "1.25 eV": 35, "1.5 eV": 30, "2 eV": 19, "3 eV": 7.4, "5 eV": 4.8}, "plasmonic_quality_−ε1/ε2_at_633_nm": 0.6, "colour_CIELAB": {"L*": 86, "a*": -4, "b*": 6, "C*": 8}, "sunlight_absorbed_by_an_opaque_piece_percent": 32, "daylight_through_a_10_nm_film_percent": 26, "width_of_hyperbolic_range_eV": 0.0, "absorption_of_a_small_sphere_in_water_um2_per_um3": {"400 to 700 nm": 22, "700 to 1350 nm": 4.0}, "mean_interband_ε2_from_800_to_2500_nm": 52}, "ground_state": {"method": "r²SCAN", "program": "dft", "energy_above_hull_meV_per_atom": 30, "magnetic_order": "none"}, "notes_on_the_results": {"notes": ["The free electrons' plasma energy is 3.56 eV (3.5 across c and 3.7 along c). With the transitions between bands, the lowest plasmon lies at 10.90 eV, where the mean ε₁ rises through zero and ε₂, with the free electrons' part, is 0.26.", "Up to 8 eV, the mean ε₂ of the transitions between bands has a local peak of 7.9 at 4.4 eV. It is already over 1 at 0.3 eV, the lowest energy that is looked at, so no onset is given. A clear window, in which it stays under 1 just above the plasmon, is looked for only where the plasmon lies under 5 eV.", "Between 0.5 and 5 eV, a small sphere of it in water absorbs with its most prominent peak at 4.96 eV, where its cross-section for each volume is 108 μm² per μm³ and ε is −2.7 + 4.5i for the polarisation that absorbs most. The sphere's plasmon needs ε₁ near −3.5 and a small ε₂.", "From 0.44 eV to 0.77 eV, ε₁ is negative for one polarisation and positive for another, and that is the widest of several such stretches. But to count as hyperbolic it has to be larger in size than ε₂ in both, and no such range is 0.05 eV wide. Within that stretch it comes nearest at 0.71 eV, where ε is −5.2 + 69i across c and 6.5 + 84i along c."]}, "run_times": {"this_property": ["r²SCAN single point with independent-particle optics (6 atoms, 7×7×7 k-mesh, 103 bands, k·p interpolation between the k-points): 52 s on 4 vCPUs (AMD EPYC)."]}}